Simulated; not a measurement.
{"material": "amorphous La₀.₆Zr₀.₄O₁.₇ on AlGaAs₂", "family": "amorphous insulators on silicon, germanium and other cubic channels", "design": {"channel": "AlGaAs2", "host": "La", "guest": "Zr", "share": 0.4, "nitrogen": 0}, "what": "one periodic stack of amorphous La₀.₆Zr₀.₄O₁.₇ and AlGaAs₂(001), with two interfaces", "formula": "Al24Ga24La26Zr17As40O85", "method": "A stack is periodic, with two abrupt interfaces on AlGaAs₂(001), and has no native oxide, interlayer, hydrogen or fixed charge. Both of the channel's faces end in Al and Ga. The insulator has just enough extra anions to take the electrons of the faces' cut bonds. The channel is an unstrained, ordered cell of eight atoms, and not a random alloy. The insulator was melted and quenched between the faces by the learned potential PET-MAD, with every mass set to 25 u, under restraints that keep the channel whole, its back bonds free of anions, the anions apart and the film unpolarised. Then r²SCAN relaxed it for up to about eight steps at one k-point, with the channel's inner planes held, and lined up the two sides by the potentials at their atoms. The insulator's edges are medians over 6 cells of the glass alone, which PET-MAD quenched and r²SCAN relaxed. They are from PBE0 with 1/ε∞ of exact exchange, in one snapshot of PET-MAD's zero-point and 300 K vibrations. The channel's edges are HSE06's at r²SCAN's lattice, with the valence edge raised as spin–orbit coupling raises r²SCAN's. The code is our DFT code, but for the channel's lattice and spin–orbit shift and the glass's ε∞, which are VASP's.", "check_against_measurements": {"summary": "This method failed its check, against internal photoemission from one group on 12 channels and photoemission from seven groups on silicon. Between channels, a change in the insulator's conduction edge over the channel's valence edge was 0.68 eV off (root mean square), where 0.5 was allowed and predicting no change gives 0.70. A change of insulator was 0.69 eV off for electrons, against 0.64, and 0.87 for holes, against 0.92. Without silica, both were about twice as far off as predicting no change. Against internal photoemission, the conduction edges of insulators other than silica lay 0.5 eV too low on silicon, on average, and 0.5 eV too high on germanium. Barriers for holes were 0.7 eV too high on average, and Al₂O₃'s and HfO₂'s on silicon 0.9 to 2.3 eV too high. Nine of the alloy channels weren't compared, SiGe among them. The channel's gap, which the barrier for electrons subtracts, is unchecked, as are the density, the permittivity and the bonds.", "properties": {}}, "caveats": ["The potential feels no long-range field, and it sets where the ions near the interface end up, and so the interface's dipole. Melting eight pairs again in r²SCAN moved their mean barriers by up to 0.7 eV, and the standard errors leave that out.", "A stack has a gap if r²SCAN gives it over 0.3 eV at its one k-point. The others are averaged in, and the mean is unsound if they are the majority.", "By our own rule, a cell is partly crystallised if its cations' strongest Bragg peak is over half a perfect crystal's. Glassy ones have 0.15 to 0.4 of it, and some lie between.", "The hybrid's gaps of these glasses can miss those of real films by about 2 eV either way. Silica's is 9.9 eV against a measured 8.9 (Afanas'ev and Stesmans, 2000)."], "this_stack": {"electron_barrier_ev": 1.408, "hole_barrier_ev": 2.403, "r2scan_gap_at_one_k_point_ev": 1.962}, "mean_of_all_stacks": {"electron_barrier_ev": 1.336, "hole_barrier_ev": 2.476, "percent_with_a_gap": 100.0}, "partly_crystallised": false, "strongest_bragg_peak_of_the_cations": 0.296, "mean_atom_of_the_channel_faces": {"bonds_to_insulator_anions": 2.062, "bonds_to_insulator_cations": 0.062, "bonds_along_the_face": 0.0, "share_with_under_four_bonds": 0.0}, "largest_force_left_ev_angstrom": 0.294, "quench_ps": 14.1, "structure_from_learned_potential": {"lattice_angstrom": [[11.347, 0.0, 0.0], [0.0, 11.347, 0.0], [0.0, 0.0, 31.241]], "sites_fractional": [["Al", 0.0526, 0.0211, 0.47], ["Ga", 0.2538, 0.2252, 0.4488], ["Al", 0.0335, 0.512, 0.4549], ["Ga", 0.2465, 0.7305, 0.449], ["Al", 0.5353, 0.0197, 0.4711], ["Ga", 0.7474, 0.2329, 0.454], ["Al", 0.5378, 0.5153, 0.4574], ["Ga", 0.7413, 0.7402, 0.4459], ["As", 0.1314, 0.3689, 0.4096], ["As", 0.394, 0.1118, 0.4091], ["As", 0.1283, 0.8802, 0.4133], ["As", 0.3867, 0.6136, 0.4093], ["As", 0.6271, 0.3671, 0.4101], ["As", 0.8944, 0.1153, 0.417], ["As", 0.6219, 0.8859, 0.4105], ["As", 0.8887, 0.6209, 0.409], ["Al", 0.9984, 0.2473, 0.3651], ["Ga", 0.2556, 0.0014, 0.3643], ["Al", 0.0042, 0.7552, 0.364], ["Ga", 0.2528, 0.4985, 0.3631], ["Al", 0.4986, 0.2483, 0.3632], ["Ga", 0.7551, 0.0014, 0.3656], ["Al", 0.5029, 0.7539, 0.3642], ["Ga", 0.7519, 0.4977, 0.3642], ["As", 0.1246, 0.125, 0.3178], ["As", 0.3754, 0.375, 0.3178], ["As", 0.1246, 0.625, 0.3178], ["As", 0.3754, 0.875, 0.3178], ["As", 0.6246, 0.125, 0.3178], ["As", 0.8754, 0.375, 0.3178], ["As", 0.6246, 0.625, 0.3178], ["As", 0.8754, 0.875, 0.3178], ["Al", 0.0, 0.0, 0.2724], ["Ga", 0.25, 0.25, 0.2724], ["Al", 0.0, 0.5, 0.2724], ["Ga", 0.25, 0.75, 0.2724], ["Al", 0.5, 0.0, 0.2724], ["Ga", 0.75, 0.25, 0.2724], ["Al", 0.5, 0.5, 0.2724], ["Ga", 0.75, 0.75, 0.2724], ["As", 0.1246, 0.375, 0.227], ["As", 0.3754, 0.125, 0.227], ["As", 0.1246, 0.875, 0.227], ["As", 0.3754, 0.625, 0.227], ["As", 0.6246, 0.375, 0.227], ["As", 0.8754, 0.125, 0.227], ["As", 0.6246, 0.875, 0.227], ["As", 0.8754, 0.625, 0.227], ["Al", 0.0, 0.25, 0.1816], ["Ga", 0.25, 0.0, 0.1816], ["Al", 0.0, 0.75, 0.1816], ["Ga", 0.25, 0.5, 0.1816], ["Al", 0.5, 0.25, 0.1816], ["Ga", 0.75, 0.0, 0.1816], ["Al", 0.5, 0.75, 0.1816], ["Ga", 0.75, 0.5, 0.1816], ["As", 0.1246, 0.125, 0.1362], ["As", 0.3754, 0.375, 0.1362], ["As", 0.1246, 0.625, 0.1362], ["As", 0.3754, 0.875, 0.1362], ["As", 0.6246, 0.125, 0.1362], ["As", 0.8754, 0.375, 0.1362], ["As", 0.6246, 0.625, 0.1362], ["As", 0.8754, 0.875, 0.1362], ["Al", 0.0003, 0.9997, 0.0913], ["Ga", 0.2468, 0.2535, 0.0899], ["Al", 0.0014, 0.4985, 0.0905], ["Ga", 0.2421, 0.7589, 0.0909], ["Al", 0.4984, 0.0, 0.0906], ["Ga", 0.7458, 0.2566, 0.0924], ["Al", 0.4972, 0.5045, 0.0916], ["Ga", 0.7515, 0.747, 0.089], ["As", 0.1211, 0.3773, 0.0394], ["As", 0.3717, 0.1283, 0.0443], ["As", 0.1116, 0.8752, 0.041], ["As", 0.3809, 0.6424, 0.0481], ["As", 0.6174, 0.3808, 0.0451], ["As", 0.8821, 0.1376, 0.0516], ["As", 0.6218, 0.8729, 0.0444], ["As", 0.8837, 0.62, 0.0426], ["Al", 0.9664, 0.2588, 0.9942], ["Ga", 0.2594, 0.9861, 0.0013], ["Al", 0.0144, 0.7279, 0.9909], ["Ga", 0.2326, 0.546, 0.0074], ["Al", 0.521, 0.23, 0.0001], ["Ga", 0.7358, 0.03, 0.0129], ["Al", 0.4733, 0.7822, 0.9959], ["Ga", 0.7778, 0.4659, 0.0024], ["Zr", 0.6383, 0.6207, 0.734], ["O", 0.8588, 0.0101, 0.6916], ["O", 0.4932, 0.4865, 0.5105], ["La", 0.8937, 0.1264, 0.8048], ["O", 0.1238, 0.154, 0.5848], ["O", 0.5966, 0.2298, 0.8576], ["O", 0.4021, 0.7939, 0.6737], ["O", 0.4173, 0.0659, 0.507], ["O", 0.292, 0.0461, 0.7071], ["Zr", 0.5583, 0.783, 0.6372], ["O", 0.2168, 0.389, 0.8896], ["O", 0.201, 0.6915, 0.7682], ["Zr", 0.6178, 0.3151, 0.7188], ["La", 0.3942, 0.0296, 0.6396], ["Zr", 0.0785, 0.9735, 0.581], ["La", 0.4017, 0.3213, 0.8402], ["O", 0.0687, 0.5151, 0.7318], ["O", 0.4127, 0.1742, 0.5863], ["O", 0.0046, 0.22, 0.6766], ["La", 0.0658, 0.0196, 0.7002], ["La", 0.6375, 0.6578, 0.5413], ["O", 0.9243, 0.7577, 0.9466], ["Zr", 0.7006, 0.4994, 0.6397], ["O", 0.7408, 0.3332, 0.6679], ["O", 0.6627, 0.9857, 0.8983], ["O", 0.3627, 0.0701, 0.8602], ["Zr", 0.0705, 0.0557, 0.9072], ["O", 0.2628, 0.8951, 0.8009], ["O", 0.2492, 0.9849, 0.5545], ["O", 0.5546, 0.6031, 0.6095], ["O", 0.5221, 0.1788, 0.6923], ["O", 0.769, 0.3168, 0.5053], ["O", 0.6867, 0.4133, 0.5812], ["La", 0.2834, 0.4983, 0.7424], ["O", 0.8338, 0.5992, 0.5638], ["O", 0.0986, 0.5928, 0.8502], ["O", 0.7293, 0.5359, 0.9504], ["Zr", 0.1568, 0.7549, 0.8272], ["O", 0.0014, 0.9464, 0.5159], ["La", 0.8742, 0.7529, 0.6375], ["O", 0.3192, 0.2962, 0.4977], ["O", 0.4817, 0.0329, 0.7643], ["O", 0.2208, 0.046, 0.9466], ["O", 0.373, 0.8874, 0.9792], ["O", 0.651, 0.6061, 0.8038], ["O", 0.5813, 0.9488, 0.6586], ["O", 0.8437, 0.3345, 0.9769], ["La", 0.4004, 0.8407, 0.7479], ["O", 0.6427, 0.6228, 0.4675], ["Zr", 0.3906, 0.8949, 0.5319], ["La", 0.0177, 0.3836, 0.8532], ["O", 0.8447, 0.6641, 0.745], ["La", 0.3558, 0.8841, 0.9009], ["O", 0.1366, 0.6199, 0.4737], ["O", 0.3163, 0.7616, 0.5018], ["O", 0.2646, 0.7097, 0.8852], ["O", 0.999, 0.7811, 0.7993], ["O", 0.1514, 0.9255, 0.8714], ["Zr", 0.0222, 0.6831, 0.7414], ["O", 0.9126, 0.9988, 0.8834], ["O", 0.2967, 0.5936, 0.5844], ["O", 0.564, 0.4793, 0.6863], ["Zr", 0.8525, 0.4192, 0.548], ["Zr", 0.374, 0.1876, 0.7331], ["O", 0.2829, 0.2084, 0.7905], ["O", 0.8267, 0.9973, 0.9656], ["La", 0.7591, 0.9662, 0.5401], ["O", 0.9789, 0.484, 0.5065], ["O", 0.7469, 0.9812, 0.7996], ["La", 0.9786, 0.7127, 0.521], ["Zr", 0.4831, 0.622, 0.8241], ["La", 0.5594, 0.0333, 0.8328], ["La", 0.5764, 0.2549, 0.5407], ["O", 0.9075, 0.989, 0.5992], ["O", 0.1031, 0.162, 0.8599], ["O", 0.0409, 0.1993, 0.9504], ["O", 0.1411, 0.6511, 0.9742], ["O", 0.4322, 0.8463, 0.5916], ["O", 0.5636, 0.8968, 0.5101], ["Zr", 0.2744, 0.1743, 0.5444], ["La", 0.7841, 0.7756, 0.8055], ["O", 0.2766, 0.5646, 0.6719], ["O", 0.458, 0.2955, 0.9549], ["O", 0.3011, 0.4913, 0.9562], ["O", 0.9283, 0.3338, 0.7891], ["O", 0.6342, 0.1369, 0.9861], ["O", 0.2587, 0.3532, 0.5768], ["La", 0.2526, 0.2794, 0.9502], ["O", 0.1556, 0.1289, 0.4843], ["O", 0.0405, 0.7789, 0.6887], ["O", 0.7191, 0.4541, 0.7471], ["O", 0.7965, 0.7817, 0.5015], ["La", 0.1097, 0.3216, 0.6259], ["O", 0.7004, 0.8097, 0.5926], ["Zr", 0.8059, 0.8932, 0.9153], ["O", 0.0452, 0.7802, 0.5869], ["La", 0.9086, 0.3925, 0.7191], ["O", 0.691, 0.1288, 0.5776], ["O", 0.8442, 0.5061, 0.8584], ["O", 0.6827, 0.6843, 0.6723], ["La", 0.7308, 0.1832, 0.9175], ["O", 0.3027, 0.3173, 0.6958], ["O", 0.4628, 0.6298, 0.7557], ["La", 0.7141, 0.3929, 0.8206], ["Zr", 0.8559, 0.5987, 0.9113], ["O", 0.0703, 0.0576, 0.7758], ["O", 0.865, 0.5455, 0.6551], ["O", 0.3477, 0.5038, 0.8156], ["La", 0.6719, 0.005, 0.7237], ["O", 0.0098, 0.5113, 0.923], ["O", 0.5315, 0.4921, 0.8695], ["O", 0.17, 0.9474, 0.6366], ["O", 0.7788, 0.7406, 0.8814], ["La", 0.2295, 0.7349, 0.6333], ["La", 0.8245, 0.1577, 0.6338], ["La", 0.5169, 0.5155, 0.9421], ["O", 0.8484, 0.2528, 0.865], ["La", 0.3956, 0.4633, 0.6304], ["O", 0.4738, 0.7945, 0.8379], ["La", 0.2879, 0.4998, 0.5208], ["Zr", 0.2136, 0.0578, 0.8179], ["O", 0.9311, 0.3246, 0.5919], ["Zr", 0.1776, 0.5665, 0.9096], ["O", 0.4894, 0.3204, 0.7669], ["O", 0.7306, 0.2101, 0.7522], ["O", 0.5067, 0.7108, 0.949], ["O", 0.6272, 0.8017, 0.7482], ["O", 0.6503, 0.1198, 0.4839]]}, "structure_after_r2scan": {"lattice_angstrom": [[11.347, 0.0, 0.0], [0.0, 11.347, 0.0], [0.0, 0.0, 31.241]], "sites_fractional": [["Al", 0.0421, 0.0262, 0.4682], ["Ga", 0.2431, 0.2303, 0.4489], ["Al", 0.0276, 0.5087, 0.455], ["Ga", 0.2362, 0.7339, 0.4472], ["Al", 0.5166, 0.0314, 0.47], ["Ga", 0.7383, 0.2356, 0.4537], ["Al", 0.5238, 0.5208, 0.4559], ["Ga", 0.73, 0.7458, 0.4452], ["As", 0.1264, 0.3717, 0.4074], ["As", 0.3854, 0.118, 0.409], ["As", 0.1212, 0.8839, 0.4115], ["As", 0.3782, 0.6187, 0.4076], ["As", 0.6214, 0.3714, 0.4097], ["As", 0.886, 0.1188, 0.416], ["As", 0.6147, 0.8909, 0.409], ["As", 0.8809, 0.6218, 0.4102], ["Al", 0.996, 0.2467, 0.3647], ["Ga", 0.2535, 0.0008, 0.3641], ["Al", 0.0006, 0.7525, 0.3646], ["Ga", 0.2507, 0.4979, 0.3625], ["Al", 0.4981, 0.2489, 0.3632], ["Ga", 0.753, 0.0009, 0.3653], ["Al", 0.5019, 0.7542, 0.364], ["Ga", 0.7501, 0.4979, 0.3647], ["As", 0.1246, 0.125, 0.3178], ["As", 0.3754, 0.375, 0.3178], ["As", 0.1246, 0.625, 0.3178], ["As", 0.3754, 0.875, 0.3178], ["As", 0.6246, 0.125, 0.3178], ["As", 0.8754, 0.375, 0.3178], ["As", 0.6246, 0.625, 0.3178], ["As", 0.8754, 0.875, 0.3178], ["Al", 0.0, 0.0, 0.2724], ["Ga", 0.25, 0.25, 0.2724], ["Al", 0.0, 0.5, 0.2724], ["Ga", 0.25, 0.75, 0.2724], ["Al", 0.5, 0.0, 0.2724], ["Ga", 0.75, 0.25, 0.2724], ["Al", 0.5, 0.5, 0.2724], ["Ga", 0.75, 0.75, 0.2724], ["As", 0.1246, 0.375, 0.227], ["As", 0.3754, 0.125, 0.227], ["As", 0.1246, 0.875, 0.227], ["As", 0.3754, 0.625, 0.227], ["As", 0.6246, 0.375, 0.227], ["As", 0.8754, 0.125, 0.227], ["As", 0.6246, 0.875, 0.227], ["As", 0.8754, 0.625, 0.227], ["Al", 0.0, 0.25, 0.1816], ["Ga", 0.25, 0.0, 0.1816], ["Al", 0.0, 0.75, 0.1816], ["Ga", 0.25, 0.5, 0.1816], ["Al", 0.5, 0.25, 0.1816], ["Ga", 0.75, 0.0, 0.1816], ["Al", 0.5, 0.75, 0.1816], ["Ga", 0.75, 0.5, 0.1816], ["As", 0.1246, 0.125, 0.1362], ["As", 0.3754, 0.375, 0.1362], ["As", 0.1246, 0.625, 0.1362], ["As", 0.3754, 0.875, 0.1362], ["As", 0.6246, 0.125, 0.1362], ["As", 0.8754, 0.375, 0.1362], ["As", 0.6246, 0.625, 0.1362], ["As", 0.8754, 0.875, 0.1362], ["Al", 0.0013, 0.9986, 0.0909], ["Ga", 0.246, 0.254, 0.0896], ["Al", 0.0016, 0.4975, 0.0903], ["Ga", 0.244, 0.7556, 0.091], ["Al", 0.5027, 0.997, 0.0884], ["Ga", 0.7472, 0.2546, 0.0919], ["Al", 0.4963, 0.5047, 0.091], ["Ga", 0.7519, 0.7461, 0.088], ["As", 0.1193, 0.3765, 0.0387], ["As", 0.3669, 0.1244, 0.0439], ["As", 0.1089, 0.8661, 0.0419], ["As", 0.381, 0.6417, 0.0459], ["As", 0.6147, 0.3761, 0.0456], ["As", 0.8896, 0.1414, 0.0499], ["As", 0.6309, 0.8724, 0.0392], ["As", 0.8825, 0.6165, 0.0426], ["Al", 0.9617, 0.2687, 0.9906], ["Ga", 0.2502, 0.9809, 0.0016], ["Al", 0.0125, 0.7216, 0.99], ["Ga", 0.2317, 0.5417, 0.005], ["Al", 0.5206, 0.2226, 0.0013], ["Ga", 0.757, 0.03, 0.0075], ["Al", 0.4694, 0.7843, 0.9934], ["Ga", 0.7709, 0.4665, 0.0025], ["Zr", 0.6042, 0.6176, 0.7347], ["O", 0.8384, 0.9701, 0.6859], ["O", 0.4781, 0.4886, 0.5083], ["La", 0.875, 0.0998, 0.8137], ["O", 0.1122, 0.1602, 0.5872], ["O", 0.5751, 0.2266, 0.8527], ["O", 0.3726, 0.7695, 0.6705], ["O", 0.3981, 0.0759, 0.5056], ["O", 0.2726, 0.0292, 0.7082], ["Zr", 0.5279, 0.7787, 0.6354], ["O", 0.1963, 0.3786, 0.8886], ["O", 0.1558, 0.6691, 0.7719], ["Zr", 0.587, 0.3142, 0.7139], ["La", 0.3704, 0.0341, 0.6374], ["Zr", 0.061, 0.9813, 0.5802], ["La", 0.3769, 0.313, 0.8376], ["O", 0.028, 0.4976, 0.7317], ["O", 0.3987, 0.1843, 0.585], ["O", 0.9781, 0.2069, 0.6804], ["La", 0.0458, 0.0096, 0.703], ["La", 0.6356, 0.6478, 0.5402], ["O", 0.9156, 0.7551, 0.9483], ["Zr", 0.6837, 0.5097, 0.6385], ["O", 0.7217, 0.347, 0.6657], ["O", 0.652, 0.9851, 0.8995], ["O", 0.3409, 0.0544, 0.8631], ["Zr", 0.033, 0.0418, 0.9136], ["O", 0.2362, 0.8809, 0.8006], ["O", 0.2335, 0.9947, 0.5551], ["O", 0.5338, 0.6054, 0.6066], ["O", 0.4859, 0.182, 0.6882], ["O", 0.7655, 0.3181, 0.5045], ["O", 0.6801, 0.4334, 0.5771], ["La", 0.2469, 0.4907, 0.7406], ["O", 0.8324, 0.5966, 0.5456], ["O", 0.0476, 0.6125, 0.8621], ["O", 0.7221, 0.5454, 0.9524], ["Zr", 0.1172, 0.7518, 0.8276], ["O", 0.9938, 0.9518, 0.5141], ["La", 0.8453, 0.7911, 0.6419], ["O", 0.3008, 0.3048, 0.4979], ["O", 0.4639, 0.03, 0.7634], ["O", 0.189, 0.0354, 0.9494], ["O", 0.3676, 0.8899, 0.9779], ["O", 0.6123, 0.6024, 0.8051], ["O", 0.5443, 0.941, 0.6625], ["O", 0.8316, 0.3344, 0.9757], ["La", 0.3786, 0.8433, 0.7437], ["O", 0.6284, 0.629, 0.4647], ["Zr", 0.3736, 0.904, 0.5307], ["La", 0.9822, 0.3465, 0.8692], ["O", 0.806, 0.6549, 0.7457], ["La", 0.3322, 0.8631, 0.9005], ["O", 0.1258, 0.6234, 0.471], ["O", 0.3009, 0.7721, 0.4994], ["O", 0.2675, 0.6764, 0.8738], ["O", 0.9621, 0.7758, 0.7971], ["O", 0.1322, 0.9082, 0.8749], ["Zr", 0.9848, 0.6683, 0.7418], ["O", 0.9036, 0.9544, 0.8759], ["O", 0.2742, 0.6084, 0.5829], ["O", 0.5325, 0.4784, 0.6856], ["Zr", 0.8548, 0.4185, 0.5462], ["Zr", 0.3475, 0.177, 0.734], ["O", 0.2608, 0.1895, 0.7927], ["O", 0.8569, 0.0113, 0.9575], ["La", 0.7334, 0.9703, 0.5402], ["O", 0.9963, 0.4589, 0.5065], ["O", 0.7189, 0.9755, 0.7977], ["La", 0.9692, 0.7268, 0.5183], ["Zr", 0.4385, 0.6221, 0.8257], ["La", 0.5325, 0.0162, 0.8329], ["La", 0.5646, 0.2675, 0.5402], ["O", 0.8869, 0.0024, 0.5954], ["O", 0.0763, 0.1387, 0.8633], ["O", 0.0388, 0.2141, 0.9465], ["O", 0.1408, 0.649, 0.9703], ["O", 0.4182, 0.8621, 0.5903], ["O", 0.5437, 0.9074, 0.5064], ["Zr", 0.2578, 0.1847, 0.5455], ["La", 0.7496, 0.7695, 0.8064], ["O", 0.2278, 0.5421, 0.6677], ["O", 0.4681, 0.2833, 0.9529], ["O", 0.2953, 0.4777, 0.9547], ["O", 0.8818, 0.3114, 0.7999], ["O", 0.6342, 0.1261, 0.9883], ["O", 0.2405, 0.3619, 0.5784], ["La", 0.2491, 0.2645, 0.9483], ["O", 0.1433, 0.1346, 0.4824], ["O", 0.0207, 0.769, 0.6912], ["O", 0.6861, 0.4454, 0.7481], ["O", 0.7842, 0.7972, 0.4986], ["La", 0.1001, 0.3222, 0.6336], ["O", 0.6784, 0.8113, 0.5915], ["Zr", 0.7916, 0.8853, 0.915], ["O", 0.0235, 0.7923, 0.5855], ["La", 0.8783, 0.3573, 0.7279], ["O", 0.6735, 0.1399, 0.5775], ["O", 0.8136, 0.4757, 0.8683], ["O", 0.6478, 0.6843, 0.6739], ["La", 0.6828, 0.1897, 0.9176], ["O", 0.2553, 0.2981, 0.6998], ["O", 0.4262, 0.632, 0.7572], ["La", 0.6796, 0.4011, 0.821], ["Zr", 0.8546, 0.595, 0.9122], ["O", 0.0472, 0.0467, 0.7787], ["O", 0.8373, 0.5802, 0.6413], ["O", 0.3178, 0.4887, 0.8123], ["La", 0.6531, 0.0009, 0.7225], ["O", 0.9989, 0.4934, 0.9286], ["O", 0.4984, 0.4889, 0.8685], ["O", 0.1435, 0.9483, 0.6373], ["O", 0.7685, 0.7315, 0.882], ["La", 0.1871, 0.7299, 0.6349], ["La", 0.809, 0.1681, 0.633], ["La", 0.51, 0.5155, 0.9406], ["O", 0.8448, 0.2021, 0.8794], ["La", 0.3736, 0.4767, 0.6275], ["O", 0.4616, 0.7995, 0.8394], ["La", 0.2659, 0.5054, 0.5211], ["Zr", 0.1893, 0.0423, 0.8223], ["O", 0.919, 0.3301, 0.5961], ["Zr", 0.1642, 0.5537, 0.908], ["O", 0.4642, 0.3094, 0.7642], ["O", 0.7162, 0.2013, 0.7352], ["O", 0.4883, 0.7109, 0.9455], ["O", 0.5958, 0.798, 0.7487], ["O", 0.6343, 0.1288, 0.4823]]}, "definitions": "The barrier for holes is the channel's valence edge less the insulator's, and that for electrons is the insulator's conduction edge less the channel's. By our own rule, the glass's valence edge passes over one filled level for every 20 anions, which in oxides usually puts it 0.2 to 0.7 eV under the highest, and with nitrogen can put it further. Its conduction edge passes over up to as many empty levels that are spread over fewer than ten atoms.", "run_times": ["r²SCAN and HSE06 on the channel's crystal in our DFT code (8 atoms): 41 s on 16 vCPUs (AMD EPYC).", "melt, quench and vibrations of the glass with PET-MAD, 6 runs (100 atoms): 2,197 to 2,716 s each on 4 vCPUs (AMD EPYC).", "r²SCAN relaxation of the glass in our DFT code, 6 runs (100 atoms): 167 to 1,066 s each on 16 vCPUs (AMD EPYC, Intel Xeon).", "levels of the glass in our DFT code, once with HSE06 and twice with dielectric-dependent PBE0, 6 runs (100 atoms): 274 to 711 s each on 16 vCPUs (AMD EPYC, Intel Xeon).", "melt and quench of the insulator on the channel with PET-MAD, 10 runs (216 atoms): 861 to 2,227 s each on 16 vCPUs (AMD EPYC, Intel Xeon).", "r²SCAN relaxation of the stack in our DFT code, 10 runs (216 atoms): 243 to 708 s each on 16 vCPUs (Intel Xeon)."]}